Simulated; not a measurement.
{"formula": "TlUH2Br8", "space_group": "P-1", "property": "magnetic ground state among collinear orders", "method": {"name": "r²SCAN+rVV10", "program": "dft", "known_error": "On compounds of Ce, Yb and the actinides in our tests, it told rightly whether a magnet has a net moment or is an antiferromagnet in 29 of 41, and gave moments to 30 of 43 that have no magnetic order. Its competing phases and elements may have used any of our builds. Put on one zero, their energies agreed within 0.13 meV per atom in nine of ten, but about one magnetic run in fifty ended in another state."}, "notes": ["The moments are spins alone, and a site's is that within a sphere whose radius is about 0.4 of its atom's shortest bond.", "A label such as Br1 counts that element's sites, in the structure's order.", "The values with spin–orbit coupling rest on a further run, with no atom moved and the spins started along c. All the others leave it out. A small change in an actinide's spin doesn't show that the coupling matters little.", "A partly filled 5f shell has several states in r²SCAN, and a calculation can end in one that is up to 0.1 eV per atom above the lowest, with another gap and another ranking of the magnetic orders.", "The moments on uranium are the spins alone, without the orbital moment, which opposes the spin and is usually as large or larger. The real moments on uranium, and their order, may be quite different, or they may vanish.", "r²SCAN puts the filled 5f levels of uranium too high and the empty ones too low, so the real gap may be much wider than r²SCAN's, as it was by 1.5 to 2 eV in our tests of three dioxides.", "With spin–orbit coupling a gap in r²SCAN+rVV10 is usually too narrow, so it needn't be nearer the real one than the gap without."], "caution": "Some of these results are doubtful; see the notes after them.", "structure": {"cell": {"a": 6.834, "b": 7.781, "c": 7.657, "alpha": 72.38, "beta": 87.46, "gamma": 85.59}, "sites": [["Tl", "1a", 0, 0, 0], ["U", "1g", 0, 0.5, 0.5], ["H", "2i", 0.3182, 0.3063, 0.1357], ["Br", "2i", 0.1815, 0.167, 0.5864], ["Br", "2i", 0.1789, 0.5835, 0.1608], ["Br", "2i", 0.2949, 0.6221, 0.6312], ["Br", "2i", 0.4038, 0.1318, 0.1313]], "relaxed_in": "r²SCAN+rVV10", "starting_structure": "a calculated one from the Alexandria database"}, "values": {"magnetic_order": "ferromagnetic", "kind_of_order_is_decided_in_this_method": false, "net_moment_μB_per_formula_unit": 1.0, "magnetisation_T": 0.03, "site_moments_μB": {"U": 1.19, "Br1": -0.04, "Br2": -0.03, "Br3": -0.05}, "with_spin_orbit": {"sizes_of_spin_moments_μB": {"U": 1.09}, "net_spin_moment_μB_per_formula_unit": 0.94}, "without_it_on_the_same_k_points": {"sizes_of_spin_moments_μB": {"U": 1.19}, "net_spin_moment_μB_per_formula_unit": 1.0}, "list_of_orders": [{"order": "spins opposed in none of the U–U pairs at 6.83 Å, all at 7.66 Å and all at 7.78 Å", "energy_meV_per_magnetic_atom": -0.3}, {"order": "spins opposed in all of the U–U pairs at 6.83 Å, all at 7.66 Å and all at 7.78 Å", "energy_meV_per_magnetic_atom": -0.3}, {"order": "spins opposed in none of the U–U pairs at 6.83 Å, all at 7.66 Å and none at 7.78 Å", "energy_meV_per_magnetic_atom": -0.3}, {"order": "spins opposed in all of the U–U pairs at 6.83 Å, all at 7.66 Å and none at 7.78 Å", "energy_meV_per_magnetic_atom": -0.3}, {"order": "parallel spins", "energy_meV_per_magnetic_atom": 0}]}, "ground_state": {"method": "r²SCAN+rVV10", "program": "dft", "energy_above_hull_meV_per_atom": 10}, "notes_on_the_results": {"notes": ["By their coarse meshes of k-points, the list's energies can be several meV off.", "The lowest orders that were compared lie within 1 meV per magnetic atom of each other, so in this method the crystal would order only below about 10 K, if at all, unless other pairs of spins couple more strongly.", "The magnetic order is undecided, since the lowest states are too close to rank with confidence. One of them has opposed spins and no net moment, and the values are for another.", "No state is clearly lower than this one, of those found from 13 collinear starts. The list's distances and energies, per U, are from rougher runs with fewer k-points, on the structure relaxed from parallel spins. With the full k-points, and relaxed only where that promised a gain, the best other state lies 0.3 meV per U lower. That is so slight that parallel spins are shown by convention. In the rougher runs, an opposed order at −0.3 meV per U has a gap in r²SCAN+rVV10 that is 0.06 eV wider than parallel spins'. The list leaves out further states, from −0.2 up."]}}